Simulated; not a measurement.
{"formula": "CsSeCN", "space_group": "Pnma", "property": "point defect", "of": {"defect": "interstitial H"}, "method": {"name": "r²SCAN+rVV10 supercell at one k-point, searched from several starting structures in PBEsol, corrected for its size, and set against HSE06's band edges", "program": "VASP 6.6.1, with our DFT code for the band edges and the permittivity, and pydefect 0.10.1 for the correction", "known_error": "Hydrogen's levels were 0.07 eV from measured ones on average in eight semiconductors, though in wide gaps it came out deep where a shallow state is also seen; formation energies were 0.5 eV off for Schottky and Frenkel pairs, nearly all in halides, and a like calculation of neutral oxygen vacancies was 0.8 eV off."}, "notes": ["Charges from +3 to −1 were calculated, in a supercell of 48 atoms whose images lie 10.3 Å apart. There, at one mean-value k-point, away from Γ, VASP relaxed 17 defect structures with PBEsol, and then, with r²SCAN+rVV10, the best at each charge that the defect held. A relaxation stops, often at its first step in the second functional, once it is predicted to gain under 4 meV more in the first or 8 meV in the second, and that gain is counted. One that runs out of steps may have up to 50 meV left. The size correction (after Kumagai and Oba) uses a static permittivity of 4.5 to 5.8 by axis.", "Only its likeliest places were calculated, so a lower one may have been missed. Only the nearest neighbours are listed, so longer bonds may be left out. HSE06 often makes so wide a gap too narrow, by a few tenths of an eV or, in the widest, by over 2 eV, so levels may lie further from one edge or both than is given, and one just inside the true gap may be missed. The edges' error also passes into the formation energies of charged states, and of those with a shallow or localised carrier.", "The remaining notes are on the crystal's structure and ground state.", "The gap in r²SCAN+rVV10 is typically 20 to 30% too narrow, by our tests."], "caution": "Some of these results are doubtful; see the notes after them.", "structure": {"cell": {"a": 8.086, "b": 6.3, "c": 8.483}, "sites": [["Cs", "4c", 0.1803, 0.25, 0.1147], ["C", "4c", 0.1828, 0.25, 0.5564], ["N", "4c", 0.2968, 0.25, 0.4703], ["Se", "4c", 0.0156, 0.25, 0.6939]], "relaxed_in": "r²SCAN+rVV10", "starting_structure": "a calculated one from the Open Quantum Materials Database"}, "values": {"host_band_gap_eV": 4.93, "stable_charges": [1, 0, -1], "transition_levels": [{"charges": "+1/0", "above_valence_band_eV": 1.97, "below_conduction_band_eV": 2.96}, {"charges": "0/-1", "above_valence_band_eV": 2.26, "below_conduction_band_eV": 2.67}], "formation_energy_with_fermi_level_at_valence_band_top_eV": {"+1": 0.02, "0": 1.99, "-1": 4.25}, "formation_energy_with_fermi_level_in_mid_gap_eV": 1.79, "growth_for_these_energies": {"favours_the_defect": "most", "chemical_potentials_from_elements_at_0_K_eV": {"H": -0.71}, "in_equilibrium_with": ["H₂ gas at 1000 K and 1 bar"]}, "unpaired_electrons": {"+1": 0, "0": 1, "-1": 0}, "capture_of_a_carrier": {"charge_before": 0, "captures": "electron", "zero_phonon_line_eV": 2.67, "relaxation_energy_eV": 0.72, "mean_phonon_energy_meV": 77, "huang_rhys_factor": null, "classical_barrier_to_nonradiative_capture_eV": 1.31, "emission_peak_if_radiative_eV": 1.95, "emission_width_at_300_K_eV": 0.59}}, "ground_state": {"method": "r²SCAN+rVV10", "program": "our DFT code", "energy_above_hull_meV_per_atom": 125, "magnetic_order": "none"}, "notes_on_the_results": {"notes": ["Aligned by the mean electrostatic potential, HSE06's valence-band top lies 0.34 eV below r²SCAN+rVV10's, and its conduction-band bottom 0.37 eV above r²SCAN+rVV10's, whose gap is 4.22 eV with the supercell's settings. Unless it is said below, a deep level stays put while those edges move, so its depth changes by that edge's shift.", "At a charge of +1, it has 1 N at 1.07 Å. At a charge of 0, with one unpaired electron and 66% of the atoms' spin on one N, it has 1 C at 1.10 Å. At a charge of −1, it has 1 C at 1.12 Å.", "At a charge of 0 the defect can capture an electron from the conduction-band bottom, which frees 2.67 eV. The atoms then move, by 5.5 amu^½ Å in mass-weighted distance, and give 0.72 eV to phonons, so the emission peaks at 1.95 eV. Of that relaxation, 0.25 eV is the correction for the cell's size, mostly for the ions' polarisation beyond it. The motion and its forces are only those within the cell. By the forces that set off that motion, the phonons' mean energy is 77 meV, and so the Huang–Rhys factor is 9.4. That makes the band 0.56 eV wide at half its height in the cold, and 0.59 eV at 300 K. The two states' parabolas cross 1.3 eV up, which is the classical barrier to capture without light. Any error in HSE06's gap passes into these energies. Stiff modes rule the phonons' mean energy, and far softer ones the atoms' motion, so that Huang–Rhys factor can't be trusted. The electron is taken from its band's edge, though by this method it first traps itself in this crystal, by 1.35 eV, which would lower the zero-phonon line by as much. In our tests in GaN, this method's emission peaks were 0.15 to 0.9 eV too low.", "H₂ is taken as no richer than at 1000 K and 1 bar, and all else is at 0 K. With the Fermi level less than 0.68 eV below the conduction-band bottom its energy is below zero, so it would form until it had pushed the Fermi level back."]}, "run_times": {"this_property": ["Our DFT code, r²SCAN single point, 2 runs (16 atoms): 10 s (24 k-points) and 20 s (96 k-points) on 4 vCPUs (AMD EPYC).", "Our DFT code, r²SCAN single point with band energies (16 atoms, 24 k-points, bands at 58 k-points): 13 s on 16 vCPUs (AMD EPYC).", "Our DFT code, r²SCAN single point with band energies, 3 runs (16 atoms, 24 k-points): from 13 s (bands at 17 k-points) to 22 s (bands at 28 k-points) on 4 vCPUs (AMD EPYC), summing to 49 s.", "Our DFT code, HSE06 single point with band energies (16 atoms, 3×3×3 k-mesh, bands at 2 k-points): 1.8 min on 16 vCPUs (AMD EPYC).", "Our DFT code, r²SCAN single point with band energies (16 atoms, 54 k-points, bands at 4 k-points): 22 s on 4 vCPUs (AMD EPYC).", "Our DFT code, r²SCAN DFPT Γ-point phonons, permittivity and Born charges with their ground state (16 atoms, 24 k-points, further k-points of its own for the field's response): 46 s on 16 vCPUs (AMD EPYC).", "pydefect, finite-size charge corrections, 19 runs: 2 to 3 s each on 4 vCPUs, summing to 47 s.", "Its runs, timed or not, include those on the perfect crystal, and any on an element, but not those behind its hull of competing phases."]}}